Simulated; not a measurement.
{"formula": "Sr4Hf3O10", "space_group": "Cmce", "property": "lattice thermal conductivity", "of": {"temperature_K": 300}, "method": {"name": "harmonic phonons by finite displacements in r²SCAN", "program": "Our DFT code for the forces and phonopy 4.13 for the interpolation, with our own scripts for the force constants and sums", "known_error": "In our tests of r²SCAN, 11 of 136 crystals with a measured structure had an imaginary mode, and in 7 crystals whose lowest mode was at 20i to 73i cm⁻¹, VASP's lay within 9 cm⁻¹ of it."}, "notes": ["Wavevectors q are in the reciprocal axes of the conventional cell.", "The values leave out spin–orbit coupling.", "The remaining notes are on the crystal's structure and ground state.", "The gap in r²SCAN is typically 20 to 30% too narrow, by our tests."], "caution": "Some of these results are doubtful; see the notes after them.", "structure": {"cell": {"a": 29.566, "b": 5.734, "c": 5.734}, "sites": [["Sr", "8d", 0.2943, 0, 0], ["Sr", "8d", 0.4303, 0, 0], ["Hf", "4a", 0, 0, 0], ["Hf", "8d", 0.141, 0, 0], ["O", "8d", 0.0702, 0, 0], ["O", "8d", 0.2114, 0, 0], ["O", "8f", 0, 0.195, 0.305], ["O", "16g", 0.1399, 0.2, 0.7]], "relaxed_in": "r²SCAN", "starting_structure": "a calculated one from the Alexandria database"}, "values": {"conductivity_W_per_m_K": null}, "ground_state": {"method": "r²SCAN", "program": "our DFT code", "energy_above_hull_meV_per_atom": 10, "magnetic_order": "none"}, "notes_on_the_results": {"notes": ["No conductivity was calculated, since the Boltzmann equation needs every phonon to be real.", "There are imaginary modes at 2 of the 6 wavevectors that were calculated. The lowest calculated mode is 77i cm⁻¹ at the zone-boundary point q = (1, 0, 0). It has 77% of its kinetic energy on O and 23% on Sr. O moves furthest. So the crystal would distort at 0 K, unless zero-point motion prevents it. Heat can make such a structure stable, which harmonic phonons can't show.", "The remaining notes are on the crystal's structure and ground state.", "Learned potentials relaxed some other structures of this formula and put them higher, and DFT didn't calculate them, so one may still be lower."]}, "run_times": {"this_property": ["Our DFT code, r²SCAN single point (34 atoms, 48 k-points): 43 s on 4 vCPUs (AMD EPYC).", "Our DFT code, r²SCAN single point, 132 runs: from 17 s (34 atoms, 48 k-points) to 79 s (68 atoms, 24 k-points) on 16 vCPUs, summing to 98 min.", "Our DFT code, r²SCAN DFPT permittivity and Born charges with their ground state (34 atoms, 20 k-points, further k-points of its own for the field's response): 25 s on 16 vCPUs (AMD EPYC).", "phonopy, phonon spectrum and thermal properties from given force constants (34 atoms): 9 s on 4 vCPUs (AMD EPYC).", "phonopy, phonon density of states from given force constants (34 atoms): 4 s on 4 vCPUs (AMD EPYC).", "Together these used 26 vCPU-hours."]}}